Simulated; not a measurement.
{"formula": "Rb3InTh2Te6", "space_group": "C2/m", "property": "electric field gradients and quadrupole couplings", "method": {"name": "r²SCAN+rVV10", "program": "dft", "known_error": "In our tests on 74 crystals, 83 quadrupole couplings of various elements lay typically 10% from the measured ones, and within 25% four times in five, though small ones can be far off."}, "notes": ["The gradients are for atoms at rest. Vzz is the tensor's principal value of largest size. A coupling is the size of eQVzz/h, for the isotope's tabulated quadrupole moment Q (Stone, IAEA, INDC(NDS)-0833, 2021). A site's number counts its element's sites in the structure's order.", "Spin–orbit coupling is left out, which can move the gradients at and beside In, Th and Te. In our tests it moved some heavy elements' by next to nothing, and Bi's in Bi₂Se₃ by over half.", "We haven't compared a gradient at Th with measurement, so the known error doesn't cover it.", "The remaining notes are on the crystal's structure and ground state.", "Without spin–orbit coupling, a narrow gap in r²SCAN+rVV10 of a compound of Sb, Te, Hg or Tl can be too wide as well as too narrow."], "caution": "Some of these results are doubtful; see the notes after them.", "structure": {"cell": {"a": 21.314, "b": 4.644, "c": 10.073, "beta": 105.44}, "sites": [["Rb", "2a", 0, 0, 0], ["Rb", "4i", 0.3448, 0, 0.6628], ["In", "2c", 0, 0, 0.5], ["Th", "4i", 0.3355, 0, 0.1681], ["Te", "4i", 0.1689, 0, 0.6255], ["Te", "4i", 0.1772, 0, 0.0591], ["Te", "4i", 0.48, 0, 0.2531]], "relaxed_in": "r²SCAN+rVV10", "starting_structure": "a calculated one from the Alexandria database"}, "values": {"sites": {"Rb1": {"Vzz_1e21_V_per_m2": 3.92, "asymmetry": 0.87, "isotope": "87Rb", "quadrupole_coupling_size_MHz": 12.7, "highest_NQR_line_MHz": 7.09}, "Rb2": {"Vzz_1e21_V_per_m2": 2.61, "asymmetry": 0.94, "isotope": "87Rb", "quadrupole_coupling_size_MHz": 8.43, "highest_NQR_line_MHz": 4.8}, "In": {"Vzz_1e21_V_per_m2": 4.57, "asymmetry": 0.15, "Vzz_axis": "towards a neighbouring Te", "isotope": "115In", "quadrupole_coupling_size_MHz": 85.3, "highest_NQR_line_MHz": 14.2}, "Th": {"Vzz_1e21_V_per_m2": -9.8, "asymmetry": 0.9, "isotope": "229Th", "quadrupole_coupling_size_MHz": 737, "highest_NQR_line_MHz": 198}, "Te1": {"Vzz_1e21_V_per_m2": 3.96, "asymmetry": 0.67}, "Te2": {"Vzz_1e21_V_per_m2": -2.6, "asymmetry": 0.43}, "Te3": {"Vzz_1e21_V_per_m2": -10.8, "asymmetry": 0.44}}}, "ground_state": {"method": "r²SCAN+rVV10", "program": "dft", "energy_above_hull_meV_per_atom": 37, "magnetic_order": "none"}, "notes_on_the_results": {"notes": ["By Löwdin's projections, In's p orbital along the axis of Vzz holds 0.37 electrons, and the two across it 0.43 each on average. These counts move charge from anions to cations, so they compare only between sites with like neighbours, and to about 0.03 electron. In our tests an imbalance of under 0.2 electron followed the gradient poorly.", "Where the asymmetry is near 1, Vzz's sign and axis say little."]}, "run_times": {"this_property": ["r²SCAN+rVV10 single point with electric field gradients (12 atoms, 96 k-points): 25 s on 16 vCPUs (Intel Xeon).", "r²SCAN+rVV10 single point (12 atoms, 96 k-points): 27 s on 16 vCPUs (Intel Xeon).", "Together these used 14 vCPU-minutes."]}}